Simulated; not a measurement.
{"formula": "ZrCuSn2", "space_group": "P4/nmm", "property": "vacancy", "of": {"defect": "Zr vacancy", "charge": 0}, "method": {"name": "r²SCAN supercell, relaxed in a fixed cell", "program": "dft", "known_error": "In 25 pure metals the vacancy's energy was 0.3 eV from the measured one on average and up to 1.1 eV off; no alloy or metallic compound was checked, and of magnetic compounds only two oxides, whose O vacancies were 0.3 and 0.9 eV too high."}, "notes": ["It is in a supercell of 48 atoms that repeats every 9.3 Å.", "In the compound the chemical potential of Zr is at most its element's, and wherever it is lower, the vacancy costs less by as much.", "The values leave out spin–orbit coupling."], "values": {"formation_energy_with_its_atom_put_in_its_element_eV": 2.53, "the_same_with_no_atom_moved_eV": 2.73, "element_as": "ω-Zr (space group P6/mmm, lower in r²SCAN than its usual form)", "change_of_net_moment_muB": 0.0}, "structure": {"origin_choice": 2, "cell": {"a": 4.158, "c": 9.289}, "sites": [["Zr", "2c", 0.25, 0.25, 0.2492], ["Cu", "2a", 0.75, 0.25, 0], ["Sn", "2b", 0.75, 0.25, 0.5], ["Sn", "2c", 0.25, 0.25, 0.8291]], "relaxed_in": "r²SCAN", "starting_structure": "a calculated one from the Materials Cloud three-dimensional crystals database, as copied in the data set Massive Atomic Diversity"}, "ground_state": {"method": "r²SCAN", "program": "dft", "energy_above_hull_meV_per_atom": 0, "magnetic_order": "none"}, "notes_on_the_results": {"notes": ["Relaxing moves the nearest atoms: 8 Sn by 0.01 to 0.16 Å inwards; 4 Cu by 0.05 Å outwards on average.", "A learned potential (PET-OMat) gave DFT its first guess, and found no other low minimum by pushing the atoms around this vacancy."]}, "run_times": {"this_property": ["The learned potential PET-OMat, relaxations of a supercell with a vacancy (47 atoms, 1 defect position): 32 s on 16 vCPUs (AMD EPYC).", "r²SCAN relaxation in a fixed cell, 2 runs (18 k-points, 5 steps): 60 s (48 atoms) and 61 s (47 atoms) on 16 vCPUs (AMD EPYC).", "r²SCAN single point, 5 runs: from 32 s (47 atoms, 18 k-points) to 4.8 min (47 atoms, 168 k-points) on 16 vCPUs (AMD EPYC), summing to 8.2 min.", "r²SCAN single point (8 atoms, 108 k-points): 12 s on 4 vCPUs (AMD EPYC).", "Together these used 2.9 vCPU-hours.", "Its runs, timed or not, include those on the perfect crystal, but not any shared ones behind its element's energy."]}}